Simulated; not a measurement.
{"material": "amorphous Si₂₃Ag₂₀S₅₇", "nominal_atomic_percent": {"Ag": 20.0, "S": 57.0, "Si": 23.0}, "how_its_cells_were_made": "The learned potential PET-MAD-S 1.6 cooled 6 melts of about 100 atoms (starting temperature 1700 to 1900 K) at 18 to 21 K/ps, under 1 GPa and with its pressure corrected to DFT's, to 45% of their starting temperature, and then to 300 K in a few ps. VASP, in r²SCAN+rVV10 without spin, then relaxed each glass's atoms and volume at 0 K. The melts were cooled under a load, which was chosen to bring six trial glasses near their measured densities. So fast a quench leaves more disorder than a real glass has, and the composition may really crystallise or unmix.", "cells": 6, "density": {"method": "The volume that VASP's r²SCAN+rVV10 gave after the learned potential's quench.", "known_error": "It was about 4% under the measured density in 32 chalcogenide glasses and films.", "g_per_cm3": 3.49}, "thermal_conductivity": {"method": "Calculated by the harmonic theory of Allen and Feldman, in r²SCAN+rVV10 without spin, by our plane-wave PAW DFT code. That relaxed each cell's atoms again at its volume, to 0.003 eV/Å, and found its force constants by perturbation theory, at 420 eV and Γ. They were interpolated to 4×4×4 wavevectors, with the long-ranged forces of the Born charges. Those forces are left out in cells 1, 4 and 6, where the filled and empty levels at that k-point, which may be a defect's, lie within 0.5 eV, and the levels there are smeared by 0.05 eV. A mode's diffusivity sums its couplings to the others by the heat flux, and we gave that sum's delta function a Gaussian's standard deviation of 0.66 to 0.68 meV, which is four spacings of the lower half of the modes. The modes have Bose–Einstein statistics, and the structure is frozen at every temperature. Anharmonicity, the long free paths of sound waves, any electrons' heat and a film's interfaces are left out.", "known_error": "It usually reads low, and it failed its check on changes. For about 35 chalcogenide glasses and films at room temperature, it gave a median of about 0.75 of the measured value, and 0.6 to 1.15 for eight in ten. Most bulk selenides read about 0.7, as did Ge₂Sb₂Te₅, the best-measured film, while one laboratory's films and two Te-rich glasses mostly read high. It followed the changes among bulk Ge–Ga–Se glasses, but among like tellurides it did worse than assuming none. Other temperatures are unchecked, and many such glasses soften or crystallise below 600 K.", "numerical_tests": "In tests on about ten chalcogenide cells, another k-point moved the value at 300 K by up to 4%, and the recommended 500 eV by about 1% at most. Leaving out the Born charges' forces lowered it by 2 to 6%. VASP's force constants, with our own sum, gave 7% more in one cell. Twice the atoms moved GeSe₂'s by −1 ± 3%.", "cautions": ["Some of these results are doubtful; see the notes after them."], "at_300_k_w_per_m_k": 0.256, "its_standard_error_over_the_cells": 0.01, "by_cell_at_300_k_w_per_m_k": {"1": 0.22, "2": 0.277, "3": 0.295, "4": 0.232, "5": 0.246, "6": 0.266}, "thermal_diffusivity_at_300_k_mm2_per_s": 0.158, "by_temperature_w_per_m_k": {"100 K": 0.191, "150 K": 0.222, "200 K": 0.239, "250 K": 0.249, "300 K": 0.256, "400 K": 0.263, "500 K": 0.267, "600 K": 0.269}, "notes_on_the_results": {"cautions": ["In cell 3, some interpolated modes away from Γ are imaginary, and are left out."]}}, "minimum_thermal_conductivity": {"method": "Cahill and Pohl's formula, for comparison, with the speeds of sound from Voigt's averages of VASP's r²SCAN+rVV10 elastic constants. For those a learned potential proposed how the ions follow a strain.", "known_error": "It reads high. For about 35 chalcogenides, the value at 300 K was a median 1.3 times the measured one, and 1.1 to 2.1 for eight in ten. Such cells' Young's moduli average about 14% under the measured ones, so the speeds are probably a little low.", "longitudinal_and_transverse_speeds_km_per_s": [3.59, 1.82], "at_300_k_w_per_m_k": 0.49, "at_high_temperature_w_per_m_k": 0.51}, "thermodynamics": {"method": "Our harmonic sums over the same r²SCAN+rVV10 modes of our DFT code, at constant volume.", "known_error": "They weren't checked against measurements. They leave out anharmonicity, expansion, the glass transition and the configurational entropy.", "heat_capacity_j_per_g_k": {"100 K": 0.27, "150 K": 0.349, "200 K": 0.402, "250 K": 0.438, "300 K": 0.463, "400 K": 0.492, "500 K": 0.507, "600 K": 0.516}, "vibrational_entropy_at_300_k_j_per_k_and_mole_of_atoms": 31.2, "zero_point_energy_mev_per_atom": 45.9}, "vibrations": {"method": "Our sums over the same harmonic r²SCAN+rVV10 modes and Allen–Feldman diffusivities of our DFT code, with the cells pooled. A participation ratio is 1 where all atoms share a mode's energy equally.", "known_error": "They weren't checked against measurements. In four cells of various glasses, VASP's wavenumbers agreed within about 5 cm⁻¹ (root mean square). So small a cell describes the lowest band poorly, and overstates a localised mode's participation ratio.", "columns": ["per cent of the modes", "their mean diffusivity in mm²/s", "per cent of the conductivity at 300 K", "their mean participation ratio at Γ", "per cent of the infrared intensity at Γ, by the Born charges of cells 2, 3 and 5"], "by_wavenumber_per_cm": {"0 to 50": [12.3, 0.231, 20.9, 0.14, 0.7], "50 to 100": [13.7, 0.243, 24.3, 0.28, 1.1], "100 to 150": [11.4, 0.236, 19.2, 0.4, 1.1], "150 to 200": [11.7, 0.186, 15.1, 0.38, 2.1], "200 to 250": [10.5, 0.125, 8.8, 0.29, 3.4], "250 to 300": [8.5, 0.079, 4.3, 0.2, 2.8], "300 to 350": [2.2, 0.018, 0.2, 0.1, 1.8], "350 to 400": [5.5, 0.046, 1.4, 0.17, 4.0], "400 to 450": [5.4, 0.029, 0.8, 0.11, 17.2], "450 to 500": [4.9, 0.061, 1.4, 0.13, 22.0], "500 to 550": [6.1, 0.065, 1.8, 0.15, 20.3], "550 to 600": [5.6, 0.059, 1.3, 0.12, 16.6], "600 to 650": [1.9, 0.034, 0.2, 0.06, 6.5], "650 to 700": [0.2, 0.006, 0.0, 0.03, 0.5]}}, "dielectric_response": {"method": "Perturbation theory in r²SCAN+rVV10 by our DFT code, on one shifted k-point, with the ions' part from the harmonic modes at Γ. One soft mode can dominate that part in a cell, so these are medians over cells 2, 3 and 5.", "known_error": "These weren't checked against measurements, and defect levels in a quenched cell's gap can inflate them. In 99 chalcogenide cells the electronic constant was a median 6% above that of a method in VASP, and the static one 9%.", "electronic_dielectric_constant": 5.59, "static_dielectric_constant": 9.89, "mean_born_charges_e": {"Ag": 1.04, "S": -1.48, "Si": 2.75}}, "run_times": ["r²SCAN+rVV10 relaxation, perturbation theory and Allen–Feldman sums in our DFT code, 3 runs (100 atoms): 544 to 778 s each on 16 vCPUs (AMD EPYC).", "r²SCAN+rVV10 relaxation, perturbation theory with a field and Allen–Feldman sums in our DFT code, 3 runs (100 atoms): 620 to 805 s each on 16 vCPUs (AMD EPYC)."]}